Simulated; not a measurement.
{"formula": "CuAl", "space_group": "C2/m", "property": "dilute substitutional solute", "of": {"solute": "Co"}, "method": {"name": "r²SCAN supercell, relaxed in a fixed cell and corrected for its strain", "program": "dft", "known_error": "In pure non-magnetic metals, plain r²SCAN missed 22 measured heats of solution by 0.13 eV on average and up to 0.5, 32 changes of volume by 0.6 Å³ and up to 3.8, with transition metals' the worst, and 18 bindings with a vacancy by 0.07 eV and up to 0.2, and all three heats at saturation were 0.3 to 0.7 eV too high; no compound was checked."}, "notes": ["One atom of Co took the place of one of Cu or Al in a supercell of 80 atoms that repeats every 10.6 Å, and the atoms were relaxed in the fixed cell. Each of six unlike sites was calculated.", "An element's sites are numbered in the order in which the structure lists them."], "structure": {"cell": {"a": 11.989, "b": 4.064, "c": 6.859, "beta": 124.98}, "sites": [["Cu", "2a", 0, 0, 0], ["Cu", "4i", 0.1088, 0, 0.4455], ["Cu", "4i", 0.2579, 0, 0.2753], ["Al", "2d", 0, 0.5, 0.5], ["Al", "4i", 0.1557, 0, 0.8499], ["Al", "4i", 0.3773, 0, 0.7591]], "relaxed_in": "r²SCAN", "starting_structure": "a measured one from the Crystallography Open Database"}, "values": {"replaces": "Cu", "site": ["Cu", "4i", 0.2579, 0, 0.2753], "heat_of_solution_from_its_element_eV": -0.8, "chemical_potential_of_the_replaced_atom_for_that_heat_from_its_element_eV": -0.32, "heat_of_solution_at_saturation_eV": 0.2, "change_of_volume_Å3_per_solute_atom": -2.6}, "ground_state": {"method": "r²SCAN", "program": "dft", "energy_above_hull_meV_per_atom": 0, "magnetic_order": "none"}, "notes_on_the_results": {"notes": ["Its heat of solution on Cu3 is −0.80 eV, counted from ferromagnetic fcc Co (space group Fm-3m, lower in r²SCAN than its usual form), so dissolving it gives off heat. That is for the growth of the host that favours the solute most, with a chemical potential, counted from the element at 0 K, of −0.32 eV for Cu, in equilibrium with solid CuAl₂ from the Materials Project. The heat would be −0.77 eV on Cu2, −0.50 eV on Cu1, 0.35 eV on Al1, 0.62 eV on Al2 and 0.99 eV on Al3, in the growth that favours each. So those differences needn't be site preferences. The Co prefers the site of Cu3 to that of Al1 by 1.25 eV where the host is grown poorest in Cu, and the site of Cu3 to that of Al1 by 1.05 eV where it is poorest in Al. At saturation the heat on Cu3 is 0.20 eV, with chemical potentials, counted from the elements at 0 K, of −0.90 eV for Co and −0.22 eV for Cu, in equilibrium with solid Cu₉Al₄ from the Materials Project and solid CoCu₃Al₆ from the Materials Project. The higher the heat at saturation, the less dissolves. r²SCAN puts the magnetic metal Co too low in energy beside many of its compounds, so a heat that is counted from it may be some tenths of an eV too high, above all where the solute loses its moment.", "With the Co on Cu3, relaxing moves the nearest atoms: 7 Al by 0.09 Å inwards on average; 4 Cu by 0.03 Å outwards on average. The Co ends 0.04 Å off the site, and as nearest neighbours has 7 Al at 2.31 to 2.63 Å and 4 Cu at 2.60 to 2.65 Å. By the cell's stress and the host's bulk modulus, each atom of Co would shrink the crystal by 2.6 Å³, or 19% of a mean atom's volume. The Co has next to no moment.", "On Cu2 the Co would change the volume by −2.7 Å³, has next to no moment, and has 7 Al at 2.40 to 2.59 Å and 4 Cu at 2.62 to 2.72 Å. On Cu1 it would change the volume by −2.6 Å³, has next to no moment, and has 6 Al at 2.42 to 2.47 Å and 4 Cu at 2.56 Å. On Al1 it would change the volume by −3.3 Å³, has a moment of 1.41 μB, and has 6 Cu at 2.40 to 2.61 Å and 6 Al at 2.67 Å. On Al2 it would change the volume by −3.0 Å³, has a moment of 1.79 μB, and has 6 Cu at 2.47 to 2.71 Å and 5 Al at 2.68 to 2.83 Å.", "No site between the atoms was calculated. Each cell was relaxed again after the Co had been pushed 0.3 Å off its place, so that no symmetry could hold it. That lowered the cell's energy by 0.03 eV for the lone Co on Al3, and the results above are for that form. A lower form may still have been missed. Zero-point motion and the entropy of vibrations are left out."]}, "run_times": {"this_property": ["Choice of a supercell: 3 s on 16 vCPUs (AMD EPYC).", "r²SCAN single point (10 atoms, 1,176 k-points): 2.4 min on 4 vCPUs (Intel Xeon 6975P-C).", "r²SCAN single point, 15 runs: from 34 s (10 atoms, 1,176 k-points) to 16 min (80 atoms, 147 k-points, spin-polarised) on 16 vCPUs (AMD EPYC), summing to 62 min.", "r²SCAN single point (80 atoms, 147 k-points, spin-polarised): 14 min on 32 vCPUs (AMD EPYC).", "r²SCAN relaxation in a fixed cell, 28 runs (80 atoms, 16 k-points): from 41 s (4 steps) to 24 min (spin-polarised, 11 steps) on 16 vCPUs (AMD EPYC), summing to 88 min.", "Together these used 48 vCPU-hours.", "Its runs, timed or not, include those on the perfect crystal, but not any shared ones behind its elements' energies and its competing phases."]}}